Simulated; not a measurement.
{"formula": "GaTi4Te8", "space_group": "F-43m", "property": "magnetic ground state among collinear orders", "method": {"name": "r²SCAN+rVV10", "program": "dft", "known_error": "On metals with no moment on V to Ni or in an f shell in our tests, it told rightly whether a magnet has a net moment or is an antiferromagnet in 4 of 7, gave moments to 7 of 18 that have no magnetic order, and made weak magnets' moments several times too large. Its competing phases and elements may have used any of our builds. Put on one zero, their energies agreed within 0.13 meV per atom in nine of ten, but about one magnetic run in fifty ended in another state."}, "notes": ["The moments are spins alone, and a site's is that within a sphere whose radius is about 0.4 of its atom's shortest bond.", "A label such as Te2 counts that element's sites, in the structure's order.", "The values with spin–orbit coupling rest on a further run, with no atom moved and the spins started along c. All the others leave it out.", "r²SCAN+rVV10 can give a metal moments that are too large, or that the real one lacks, and can choose the wrong order."], "caution": "Some of these results are doubtful; see the notes after them.", "values": {"magnetic_order": "antiferromagnetic", "kind_of_order_is_decided_in_this_method": true, "net_moment_μB_per_formula_unit": 0.0, "site_moments_μB": {"Ti": [0.76, -0.76, 0.25, -0.25], "Te2": [0.04, -0.04]}, "with_spin_orbit": {"sizes_of_spin_moments_μB": {"Ti": {"from": 0.25, "to": 0.76}}}, "without_it_on_the_same_k_points": {"sizes_of_spin_moments_μB": {"Ti": {"from": 0.24, "to": 0.75}}}, "list_of_orders": [{"order": "spins opposed in none of the Ti–Ti pairs at 3.44 Å, 2/3 at 4.51 Å and 2/3 at 6.91 Å", "energy_meV_per_magnetic_atom": -7.4}, {"order": "the ground state's order (spins opposed in none of the Ti–Ti pairs at 3.44 Å, half at 4.51 Å and half at 6.91 Å)", "energy_meV_per_magnetic_atom": -4.3}, {"order": "parallel spins", "energy_meV_per_magnetic_atom": 0}, {"order": "spins opposed in 2/3 of the Ti–Ti pairs at 3.44 Å, 2/3 at 4.51 Å and 2/3 at 6.91 Å (0.5 μB on Ti)", "energy_meV_per_magnetic_atom": 34}]}, "structure": {"cell": {"a": 11.246}, "sites": [["Ga", "4a", 0, 0, 0], ["Ti", "16e", 0.3916, 0.3916, 0.3916], ["Te", "16e", 0.1352, 0.1352, 0.1352], ["Te", "16e", 0.6307, 0.6307, 0.6307]], "relaxed_in": "r²SCAN+rVV10", "starting_structure": "a calculated one from the Open Quantum Materials Database"}, "ground_state": {"method": "r²SCAN+rVV10", "program": "dft", "energy_above_hull_meV_per_atom": 13}, "notes_on_the_results": {"notes": ["By their coarse meshes of k-points, the list's energies can be several meV off.", "Spins are parallel out to 4.51 Å, and opposed in half of the Ti–Ti pairs at 6.91 Å and in half at 7.95 Å. That leaves out the Ti atoms with smaller moments. The spins form alternating (111) layers, 6.5 Å apart.", "This is the lowest state found from eight collinear starts. The list's distances and energies, per magnetic atom, are from rougher runs with fewer k-points, on the structure relaxed from parallel spins. With the two compared states relaxed and with the full k-points, this state lies 15.6 meV per magnetic atom below parallel spins. The order that is lowest in the list ends 8.1 meV per magnetic atom above this one. The list leaves out further states, from +34 up. The atoms that count as magnetic here are 3/4 of the Ti.", "In its magnetic order, a distortion shifts atoms by up to 0.09 Å, which is averaged out in the structure that is given. Before that averaging, 1/4 of Ti has 6 Te (3 at 2.70 and 3 at 2.90 Å) and 3/4 has 6 Te at 2.70 to 2.94 Å.", "The ground state's bands, in r²SCAN+rVV10, touch or overlap only slightly, and that functional can close a real gap.", "Spin–orbit coupling takes the ground state's density of states at the Fermi level from 0.14 to 0.00 per eV per atom."]}}